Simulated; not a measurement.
{"formula": "Ni2PtSi2", "space_group": "P4/mbm", "property": "plasma frequency and Fermi velocity", "method": {"name": "r²SCAN", "program": "The DFT code and BoltzTraP2 26.3.1", "known_error": "In our tests on 28 metals, its plasma frequencies missed the measured ones by 13% in the median and were mostly too high, most of all in the magnets Fe and FeSn, at 1.7 and 2.6 times the measured."}, "notes": ["BoltzTraP2 interpolated the bands from 180 irreducible k-points. The sums over the Fermi surface are at 300 K, without spin–orbit coupling. The plasma frequency is Drude's, unscreened. All electrons are taken to have one mean free path λ, which isn't calculated. Correlations that make electrons heavier are left out."], "values": {"plasma_frequency_eV": 2.75, "rms_fermi_velocity_1e5_m_per_s": 5.17, "resistivity_times_mean_free_path_1e-16_ohm_m2": 35.6, "lowest_plasma_frequency_eV": 2.62, "highest_plasma_frequency_eV": 2.81, "resistivity_times_mean_free_path_along_best_axis_1e-16_ohm_m2": 34.4, "resistivity_times_mean_free_path_along_worst_axis_1e-16_ohm_m2": 38.4}, "structure": {"cell": {"a": 6.461, "c": 2.895}, "sites": [["Ni", "4g", 0.14, 0.64, 0], ["Pt", "2b", 0, 0, 0.5], ["Si", "4h", 0.3536, 0.8536, 0.5]], "relaxed_in": "r²SCAN", "starting_structure": "a calculated one from the Alexandria database"}, "ground_state": {"method": "r²SCAN", "program": "dft", "energy_above_hull_meV_per_atom": 98, "magnetic_order": "none"}, "notes_on_the_results": {"notes": ["The plasma frequency is 2.81 eV in the ab plane and 2.62 along c, with a root mean square of 2.75. On their own k-mesh, these sums have 0.13 states per eV and atom at the Fermi level.", "The resistivity times λ is 34.4 × 10⁻¹⁶ Ω m² in the ab plane and 38.4 along c, with a harmonic mean of 35.6."]}, "run_times": {"this_property": ["r²SCAN single point with band energies (10 atoms, 350 k-points, bands at 72 k-points): 27 s on 4 vCPUs (Intel Xeon).", "r²SCAN single point with band energies, 2 runs (10 atoms, 350 k-points): 5 s (bands at 180 k-points) and 7 s (bands at 320 k-points) on 16 vCPUs (AMD EPYC).", "BoltzTraP2, band interpolation and Boltzmann transport, 2 runs (10 atoms): 4 s (4 bands, 72 irreducible k-points) and 5 s (5 bands, 180 irreducible k-points) on 4 vCPUs (AMD EPYC).", "Together these used 5.6 vCPU-minutes."]}}